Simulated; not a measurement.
{"formula": "V13Rh3", "space_group": "Amm2", "property": "electric field gradients and quadrupole couplings", "method": {"name": "r²SCAN", "program": "dft", "known_error": "In our tests on 74 crystals, 83 quadrupole couplings of various elements lay typically 10% from the measured ones, and within 25% four times in five, though small ones can be far off."}, "notes": ["The gradients are for atoms at rest. Vzz is the tensor's principal value of largest size. A coupling is the size of eQVzz/h, for the isotope's tabulated quadrupole moment Q (Stone, IAEA, INDC(NDS)-0833, 2021). A site's number counts its element's sites in the structure's order."], "caution": "Some of these results are doubtful; see the notes after them.", "structure": {"cell": {"a": 5.952, "b": 8.439, "c": 8.411}, "sites": [["V", "2a", 0, 0, 0], ["V", "2a", 0, 0, 0.495], ["V", "2b", 0.5, 0, 0.0014], ["V", "4c", 0.247, 0, 0.2422], ["V", "4d", 0, 0.2428, 0.2468], ["V", "4e", 0.5, 0.2486, 0.7449], ["V", "8f", 0.249, 0.2495, 0.9972], ["Rh", "2b", 0.5, 0, 0.4815], ["Rh", "4c", 0.2446, 0, 0.7518]], "relaxed_in": "r²SCAN", "starting_structure": "a calculated one from the Alexandria database"}, "values": {"sites": {"V1": {"Vzz_1e21_V_per_m2": -0.75, "asymmetry": 0.39, "Vzz_axis": "along c", "isotope": "51V", "quadrupole_coupling_size_MHz": 0.945, "highest_NQR_line_MHz": 0.199}, "V2": {"Vzz_1e21_V_per_m2": -2.96, "asymmetry": 0.97, "isotope": "51V", "quadrupole_coupling_size_MHz": 3.72, "highest_NQR_line_MHz": 0.716}, "V3": {"Vzz_1e21_V_per_m2": 0.57, "asymmetry": 0.75, "Vzz_axis": "along a", "isotope": "51V", "quadrupole_coupling_size_MHz": 0.716, "highest_NQR_line_MHz": 0.144}, "V4": {"Vzz_1e21_V_per_m2": -0.53, "asymmetry": 0.44, "Vzz_axis": "along its bonds to Rh and V", "isotope": "51V", "quadrupole_coupling_size_MHz": 0.669, "highest_NQR_line_MHz": 0.14}, "V5": {"Vzz_1e21_V_per_m2": 0.32, "asymmetry": 0.51, "Vzz_axis": "at 80° to its shortest bond (to V)", "isotope": "51V", "quadrupole_coupling_size_MHz": 0.401, "highest_NQR_line_MHz": 0.083}, "V6": {"Vzz_1e21_V_per_m2": 3.27, "asymmetry": 0.03, "Vzz_axis": "at 59° to its shortest bond (to V)", "isotope": "51V", "quadrupole_coupling_size_MHz": 4.11, "highest_NQR_line_MHz": 0.881}, "V7": {"Vzz_1e21_V_per_m2": 3.5, "asymmetry": 0.24, "Vzz_axis": "at 53° to its shortest bond (to V)", "isotope": "51V", "quadrupole_coupling_size_MHz": 4.4, "highest_NQR_line_MHz": 0.937}, "Rh1": {"Vzz_1e21_V_per_m2": -1.12, "asymmetry": 0.67}, "Rh2": {"Vzz_1e21_V_per_m2": 7.67, "asymmetry": 0.15}}}, "ground_state": {"method": "r²SCAN", "program": "dft", "energy_above_hull_meV_per_atom": 26, "magnetic_order": "none"}, "notes_on_the_results": {"notes": ["By Löwdin's projections, V2's d orbitals hold 3.98 electrons, and dxy + dx²−y² − (dxz + dyz)/2 − dz² is −0.21, with z along the axis of Vzz; V6's d orbitals hold 3.98 electrons, and dxy + dx²−y² − (dxz + dyz)/2 − dz² is +0.08, with z along the axis of Vzz; V7's d orbitals hold 4.01 electrons, and dxy + dx²−y² − (dxz + dyz)/2 − dz² is +0.03, with z along the axis of Vzz. These counts move charge from anions to cations, so they compare only between sites with like neighbours, and to about 0.03 electron. A positive imbalance makes Vzz more positive, but uneven p orbitals, which aren't counted, often outweigh it.", "At Rh1 and Rh2, a coarser mesh of k-points may change the gradient by up to a quarter, or by 0.04 × 10²¹ V/m² where it is small.", "Where the asymmetry is near 1, Vzz's sign and axis say little."]}, "run_times": {"this_property": ["r²SCAN single point with electric field gradients, 2 runs (16 atoms): 31 s (420 k-points) and 55 s (896 k-points) on 16 vCPUs (AMD EPYC).", "r²SCAN single point (16 atoms, 420 k-points): 39 s on 16 vCPUs (AMD EPYC).", "Together these used 33 vCPU-minutes."]}}